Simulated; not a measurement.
{"formula": "Y4Pd2In5", "space_group": "P2/m", "property": "optical response and colour of a metal", "method": {"name": "r²SCAN", "program": "dft", "known_error": "In our tests on 21 metals, its reflectance near 633 nm missed the measured one by 4 percentage points in the median, but by 19 to 28 in copper, TiN and AuAl₂, and in an earlier test by 38 in VN."}, "notes": ["The spectrum is that of independent particles, without local fields or spin–orbit coupling. The free electrons' damping isn't calculated, but taken as 0.1 eV. The transitions between bands are smeared by 0.1 eV, and their lifetimes, which would smooth peaks and dips, are left out.", "A reflectance is a flat surface's at normal incidence, and the colour is that of its mirror reflection in daylight. They and ε are means over polarisations. The film is free-standing and has that mean ε, and the sunlight is AM1.5G. The sphere is far smaller than the wavelength, and a value for a range is a mean over photon energy. The dip is the lowest clear local minimum from 390 to 750 nm, and its place is only rough.", "The lowest plasmon is taken as the first energy at which ε₁ rises through zero with an ε₂ under 2, or under 5 if that zero is sharp. The strongest peak of energy loss can lie far higher. Over 8 eV ε₁ often grazes zero, so the plasmon can be many eV wide, and another zero could have counted. Its energy hasn't been tested against measurement."], "values": {"unscreened_plasma_energy_of_free_electrons_eV": 3.82, "least_unscreened_plasma_energy_over_polarisations_eV": 3.0, "polarisation_of_plasmon_and_onset": "in the direction in which the crystal conducts best", "lowest_plasmon_eV": 12.36, "interband_onset_eV": null, "reflectance_percent": {"450 nm": 48, "550 nm": 54, "633 nm": 54, "650 nm": 55}, "permittivity_at_633_nm": {"ε1": -3.7, "ε2": 15}, "dip_in_reflectance": {"wavelength_nm": 410, "reflectance_percent": 46}, "interband_ε2": {"0.5 eV": 86, "0.75 eV": 47, "1 eV": 34, "1.25 eV": 29, "1.5 eV": 20, "2 eV": 15, "3 eV": 12, "5 eV": 6.7}, "plasmonic_quality_−ε1/ε2_at_633_nm": 0.24, "colour_CIELAB": {"L*": 78, "a*": 0, "b*": 5, "C*": 5}, "sunlight_absorbed_by_an_opaque_piece_percent": 38, "daylight_through_a_10_nm_film_percent": 30, "width_of_hyperbolic_range_eV": 0.0, "absorption_of_a_small_sphere_in_water_um2_per_um3": {"400 to 700 nm": 20, "700 to 1350 nm": 5.5}, "mean_interband_ε2_from_800_to_2500_nm": 39}, "structure": {"cell": {"a": 7.672, "b": 3.604, "c": 9.72, "beta": 94.47}, "sites": [["Y", "2m", 0.2686, 0, 0.5586], ["Y", "2m", 0.3249, 0, 0.139], ["Pd", "2n", 0.4292, 0.5, 0.3621], ["In", "1b", 0, 0.5, 0], ["In", "2n", 0.0489, 0.5, 0.3167], ["In", "2n", 0.3233, 0.5, 0.8465]], "relaxed_in": "r²SCAN", "starting_structure": "a calculated one from the Alexandria database"}, "ground_state": {"method": "r²SCAN", "program": "dft", "energy_above_hull_meV_per_atom": 67, "magnetic_order": "none"}, "notes_on_the_results": {"notes": ["The free electrons' plasma energy is 3.82 eV (4.9 along b, 3.3 perpendicular to the ab plane and 3.0 along a). The plasmon is given for light polarised in the direction in which the crystal conducts best. With the transitions between bands, the lowest plasmon lies at 12.36 eV, where that polarisation's ε₁ rises through zero and ε₂, with the free electrons' part, is 0.49.", "For light polarised in the direction in which the crystal conducts best, the ε₂ of the transitions between bands is already over 1 at 0.3 eV, the lowest energy that is looked at, so no onset is given. A clear window, in which it stays under 1 just above the plasmon, is looked for only where the plasmon lies under 5 eV.", "At 633 nm, depending on the polarisation, the reflectance runs from 50 to 58%, a contrast of 7 points by the unrounded values.", "The absorption of a small sphere of it in water has no strong, clear peak between 0.5 and 5 eV, but rises to 80 μm² per μm³ by 5 eV. The sphere's plasmon needs ε₁ near −3.5 and a small ε₂.", "From 2.93 eV to 3.40 eV, ε₁ is negative for one polarisation and positive for another, and that is the widest of several such stretches. But to count as hyperbolic it has to be larger in size than ε₂ in both, and no such range is 0.05 eV wide. Within that stretch it comes nearest at 3.12 eV, where ε is −1.9 + 13i at 32° from c and 1.2 + 13i at 28° from a."]}, "run_times": {"this_property": ["r²SCAN single point with independent-particle optics (11 atoms, 240 k-points, 120-point k-mesh for the optics, 181 bands, k·p interpolation between the k-points): 55 s on 16 vCPUs (Intel Xeon)."]}}